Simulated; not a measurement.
{"formula": "CuSi3P4", "space_group": "Fmm2", "property": "Bader charges", "method": {"name": "r²SCAN, with Bader's analysis of the density", "program": "our DFT code", "known_error": "In our tests on over 100 crystals, our DFT code's and VASP's mean charges of an element differed by 0.01 e in the median, and by about 0.3 e at most, in perchlorates, where our DFT code's match a calculation with all the electrons."}, "notes": ["Sites are numbered by element in the order of the structure's list, and are given only where an element's atoms differ by 0.05 e or more.", "A Bader charge is not an oxidation state: in a salt it's usually smaller, and in an alloy it also counts how the atoms share the space.", "Our own script averages the atoms' charges, and gives any maximum of the density on a bond between two like atoms of a non-metal or metalloid to those atoms.", "Electrons between the atoms, as in an electride, count as an atom's unless the density has a maximum there."], "values": {"mean_charges_e": {"Cu": 0.27, "Si": 1.92, "P": -1.5}, "charges_of_unlike_sites_e": {"Si1": 2.06, "Si2": 1.85}, "mean_basin_volumes_Å3": {"Cu": 13.9, "Si": 9.8, "P": 25.0}}, "structure": {"cell": {"a": 7.324, "b": 7.84, "c": 9.976}, "sites": [["Cu", "4a", 0, 0, 0], ["Si", "4a", 0, 0, 0.4952], ["Si", "8b", 0.25, 0.25, 0.2526], ["P", "8c", 0, 0.249, 0.6147], ["P", "8d", 0.2479, 0, 0.867]], "relaxed_in": "r²SCAN", "starting_structure": "a calculated one from the Alexandria database"}, "ground_state": {"method": "r²SCAN", "program": "our DFT code", "energy_above_hull_meV_per_atom": 73, "magnetic_order": "none"}, "run_times": {"this_property": ["Our DFT code, r²SCAN single point with Bader charges (8 atoms, 588 k-points): 26 s on 4 vCPUs (AMD EPYC)."]}}